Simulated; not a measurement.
{"formula": "Ca3VBr8", "space_group": "R-3m", "property": "relaxed structure and formation energy", "method": {"name": "r²SCAN+U+rVV10 (U = 1 eV on V)", "program": "dft", "known_error": "On oxides and halides with a U in our tests, it missed measured formation enthalpies by 0.03 eV per atom and volumes by 2% on average. Its competing phases and elements may have used any of our builds. Put on one zero, their energies agreed within 0.13 meV per atom in nine of ten, but about one magnetic run in fifty ended in another state."}, "notes": ["A learned potential took the relaxation's first steps, and DFT finished it. No distortion of lower symmetry was looked for, except any that an order of spins or orbitals brings, so the crystal may be unstable against one.", "The hull is built from a list of measured and predicted phases of these elements, in the same method. Most of those were relaxed by a learned potential and then loosely by DFT, which in a few left the potential's cell as it was.", "The energies of the metals with a U, and of O₂, F₂ and Cl₂, each have a shift that is fitted to measured formation enthalpies.", "A label such as Br1 counts that element's sites, in the structure's order.", "The formation energy is relative to fcc Ca, V's fitted energy and solid Br₂.", "Our list of phases has no other structure of this formula, so none was compared.", "Its gap is called direct or indirect in the zone of the magnetic cell, which is twice as large as the crystal's primitive cell and folds its bands.", "In our tests on five chlorides and bromides, the gap in r²SCAN with a U was up to 1.5 eV too narrow.", "r²SCAN+U+rVV10 can choose the wrong magnetic order, or give one to a crystal that really has none."], "caution": "Some of these results are doubtful; see the notes after them.", "values": {"formation_energy_eV_per_atom": -2.009, "energy_above_hull_meV_per_atom": 17, "band_gap_eV": 3.14, "gap_is_direct": true, "least_direct_gap_eV": 3.14, "density_g_per_cm3": 3.66, "volume_Å3_per_atom": 30.61, "magnetic_order": "antiferromagnetic", "kind_of_order_is_decided_in_this_method": false, "net_moment_μB_per_formula_unit": 0.0, "dimensions_of_bonding": 2, "is_polar": false, "nearest_neighbours_Å": {"V–Br": 2.69, "Ca–Br": 2.85}, "neighbours": {"Ca": "6 Br (2 at 2.85 and 4 at 2.89 Å) [CaBr₆ octahedron, angles 82 to 98°]", "V": "6 Br at 2.69 Å [VBr₆ octahedron]", "Br1": "3 Ca at 2.85 Å", "Br2": "1 V at 2.69 Å and 2 Ca at 2.89 Å"}, "lowest_mixture_of_other_formulas": [{"formula": "CaBr2", "space_group": "R-3m", "share_of_atoms": 0.75, "formation_energy_eV_per_atom": -2.298, "structure_is_from": "Alexandria"}, {"formula": "VBr2", "space_group": "P-3m1", "share_of_atoms": 0.25, "formation_energy_eV_per_atom": -1.209, "structure_is_from": "the Materials Project"}], "energy_above_that_mixture_meV_per_atom": 17}, "structure": {"cell": {"a": 8.222, "c": 18.825}, "sites": [["Ca", "9d", 0.5, 0, 0.5], ["V", "3b", 0, 0, 0.5], ["Br", "6c", 0, 0, 0.2508], ["Br", "18h", 0.1557, 0.8443, 0.5814]], "relaxed_in": "r²SCAN+U+rVV10 (U = 1 eV on V)", "before_relaxation": {"source": "a calculated one from the Alexandria database", "space_group": "R-3m", "cell": {"a": 8.308, "c": 20.885}, "sites": [["Ca", "9d", 0.5, 0, 0.5], ["V", "3b", 0, 0, 0.5], ["Br", "6c", 0, 0, 0.2435], ["Br", "18h", 0.1539, 0.8461, 0.5732]]}}, "notes_on_the_results": {"notes": ["Through its 6 Br, Ca shares edges with 4 Ca and 2 V. Through its 6 Br, V shares edges with 6 Ca.", "The strongest bonds, judged by their lengths, form layers, and the shortest contact between those is Br–Br at 3.86 Å.", "The CaBr₂ in the mixture lies 7 meV per atom below a measured form, which is in space group Pnnm (COD 4031227).", "The magnetic order is undecided, since the lowest states are too close to rank with confidence. The spins lie 7.9 Å or more apart and hardly couple, so they would be paramagnetic at all but the lowest temperatures.", "The gap depends on the order: in r²SCAN+U+rVV10 and on the same k-points, another state, with a net moment of 3.0 μB per formula unit, has a gap that is 0.10 eV narrower.", "Occupations of the d shells' natural orbitals, out of 1 for each spin, with U = 1 eV on V: V, majority 0.99 × 3, 0.16 × 2 and minority 0.12 × 2, 0.03 × 3."]}, "run_times": {"relaxation_and_ground_state": ["The learned potential PET-OMat, first guess at the structure, which DFT may not use (12 atoms): 8 s on 4 vCPUs (AMD EPYC).", "r²SCAN+U+rVV10 single point, 6 runs: from 11 s (12 atoms, 3×3×3 k-mesh, light settings) to 29 s (24 atoms, 16 k-points, spin-polarised, light settings) on 4 vCPUs (Intel Xeon), summing to 1.9 min.", "r²SCAN+U+rVV10 single point, 5 runs (24 atoms, spin-polarised, light settings): from 9 s (16 k-points) to 20 s (32 k-points) on 16 vCPUs (Intel Xeon), summing to 78 s.", "r²SCAN+U+rVV10 relaxation, 5 runs (spin-polarised): from 9 s (12 atoms, 3×3×3 k-mesh, 2 steps) to 31 s (24 atoms, 64 k-points, 2 steps) on 16 vCPUs, summing to 83 s.", "r²SCAN+U+rVV10 single point with band energies, 2 runs (24 atoms, 64 k-points, spin-polarised): 78 s (bands at 24 k-points) and 1.8 min (bands at 55 k-points) on 16 vCPUs (Intel Xeon).", "Together these used 1.7 vCPU-hours."]}}